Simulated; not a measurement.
{"material": "GaN with Gd on 4.17% of the cation sites, stress-free", "series": ["GaN with 2 X on cation sites, in a cell of 48 formula units, stress-free: the element X changes", "Wurtzites with 2 Gd on cation sites, in a cell of 48 formula units, stress-free: the host changes", "GaN with n Gd on cation sites, in a cell of 48 formula units, stress-free: the number n changes"], "method": "Plane-wave PAW DFT in our DFT code, with static nuclei, in a neutral periodic cell of 48 formula units, Ga46Gd2N48. Structures were searched with the learned potential PET-MAD, which also proposed the steps, and relaxed on r²SCAN+rVV10's forces at the k-point (¼, ¼, ¼). Values in r²SCAN, PBEsol and LDA are each relaxed again in that functional, on its own lattice, and HSE06's are single points on the r²SCAN+rVV10 structures. Energies, gaps and charges are taken on four k-points that include Γ, after a search for lower electronic states, which also tries spin in the main method, and in the others if the gap is narrow. A gap is between the last filled and the first empty level there, a defect's included. The smooth cutoff is centred at 570 eV, or 510 eV in HSE06. The cell's size and c/a are free, and it keeps its hexagonal or cubic shape. The cations are in one fixed quasi-random arrangement. The 4f shell of Gd is held in the core. Coordinations are Hoppe's effective ones, with their weighted bond lengths. The layered structure is the wurtzite's own cell, relaxed with each column's mean buckling held at zero, so it needn't be a minimum. Rock salt and zinc blende have a quasi-random arrangement of their own. Two cells' levels are lined up by the mean electrostatic potential at their N atoms. There is no vibrational, surface or interface energy.", "known_errors": ["The checks against measurements give mean differences, for r²SCAN+rVV10 unless another method is named. Our marks were set beforehand. A value's is in brackets, and changes between compositions or stresses have to be within 50% of their size, with 80% going the right way.", "The lattice constant a, against AlScN and GaScN films: 0.8% off on 13 values (mark 1%); the changes are 31% off; 9 of 9 go the right way. This met our marks.", "The ratio c/a, against AlScN, AlBN, GaScN and ZnMgO films: 0.9% off on 20 values (mark 1.5%); the changes are 33% off; 12 of 12 go the right way. This met our marks.", "The HSE06 gap, against AlScN, AlBN, AlYN and ZnMgO films: 12% off on 13 values (mark 10%); the changes are 39% off; 7 of 8 go the right way. This missed our marks.", "The dopant's share past which rock salt is lower than wurtzite, against where it first appears in films: 33% off on 4 values (mark 25%). This missed our marks. It's 49% against 35 to 40% in AlScN, 37% against 58% in ZnMgO, and 19% against 30% in AlCrN.", "Other dopants weren't checked, nor the effects of vacancies or strain.", "VASP's r²SCAN+rVV10 differs by 1% on 7 energies (of 339 meV per formula unit on average).", "In undoped crystals, on 33 energies (of 350 meV per formula unit on average), the differences from the RPA are 3% for r²SCAN+rVV10, 5% for r²SCAN, 9% for PBEsol, 6% for LDA and 4% for HSE06.", "A doped cell's stress-free phases are searched twice, the second time harder. So a lower form may remain.", "Another quasi-random arrangement of the dopants changed 36 energies between phases by 5% on average, and 27 meV per formula unit at most."], "energy_over_the_wurtzite_phase_meV_per_formula_unit": {"layered hexagonal (held flat)": {"r²SCAN+rVV10": 458.9, "r²SCAN": 464.6, "PBEsol": 434.6, "LDA": 451.8, "HSE06": 459.6, "methods_agree_on_the_sign": "yes"}, "rock salt": {"r²SCAN+rVV10": 831.7, "r²SCAN": 886.9, "PBEsol": 793.0, "LDA": 811.1, "HSE06": 896.8, "methods_agree_on_the_sign": "yes"}, "zinc blende": {"r²SCAN+rVV10": 19.8, "r²SCAN": 20.1, "PBEsol": 17.3, "LDA": 16.6, "HSE06": 25.0, "methods_agree_on_the_sign": "yes"}}, "lowest_of_these": {"r²SCAN+rVV10": "wurtzite", "r²SCAN": "wurtzite", "PBEsol": "wurtzite", "LDA": "wurtzite", "HSE06": "wurtzite"}, "changes": {"from": "GaN, stress-free", "the layered hexagonal (held flat) phase's energy over the wurtzite phase's, in meV per formula unit": {"r²SCAN+rVV10": -31.3, "r²SCAN": -30.8, "PBEsol": -33.5, "LDA": -35.2, "HSE06": -30.1, "methods_agree_on_the_sign": "yes"}, "the rock salt phase's energy over the wurtzite phase's, in meV per formula unit": {"r²SCAN+rVV10": -59.6, "r²SCAN": -60.2, "PBEsol": -67.5, "LDA": -69.5, "HSE06": -58.3, "methods_agree_on_the_sign": "yes"}, "the zinc blende phase's energy over the wurtzite phase's, in meV per formula unit": {"r²SCAN+rVV10": 6.1, "r²SCAN": 6.1, "PBEsol": 5.7, "LDA": 5.8, "HSE06": 6.1, "methods_agree_on_the_sign": "yes"}, "the wurtzite phase's gap, in eV": {"r²SCAN+rVV10": 0.0, "r²SCAN": 0.0, "PBEsol": 0.01, "LDA": 0.0, "HSE06": -0.02, "methods_agree_on_the_sign": "too close to tell"}, "the wurtzite phase's last filled and first empty levels, in eV": {"HSE06": [-0.14, -0.16]}}, "phases": {"wurtzite": {"search": "PET-MAD relaxed 51 starts, of which 51 kept this phase, and r²SCAN+rVV10 refined 2.", "r²SCAN+rVV10": {"a_A": 3.204, "c_A": 5.204, "c_over_a": 1.624, "mean_u": 0.3774, "least_and_most_buckling_of_a_column_A": [0.48, 0.67], "volume_per_cation_site_A3": 23.13, "by_element": {"Ga": {"coordination": 4.0, "bond_A": 1.949, "bader_charge_e": 1.66}, "Gd": {"coordination": 4.0, "bond_A": 2.218, "bader_charge_e": 1.9}, "N": {"coordination": 3.9, "bond_A": 1.952, "bader_charge_e": -1.67}}}, "r²SCAN": {"a_A": 3.211, "c_A": 5.214}, "PBEsol": {"a_A": 3.209, "c_A": 5.213}, "LDA": {"a_A": 3.179, "c_A": 5.168}, "gap_eV": {"r²SCAN+rVV10": 2.37, "r²SCAN": 2.36, "PBEsol": 1.9, "LDA": 2.13, "HSE06": 3.24}}, "layered hexagonal (held flat)": {"r²SCAN+rVV10": {"a_A": 3.334, "c_A": 4.717, "c_over_a": 1.415, "mean_u": 0.5, "least_and_most_buckling_of_a_column_A": [0.0, 0.0], "volume_per_cation_site_A3": 22.7, "by_element": {"Ga": {"coordination": 3.5, "bond_A": 1.944, "bader_charge_e": 1.7}, "Gd": {"coordination": 4.5, "bond_A": 2.235, "bader_charge_e": 1.9}, "N": {"coordination": 3.5, "bond_A": 1.947, "bader_charge_e": -1.71}}}, "r²SCAN": {"a_A": 3.334, "c_A": 4.764}, "PBEsol": {"a_A": 3.34, "c_A": 4.724}, "LDA": {"a_A": 3.311, "c_A": 4.674}, "gap_eV": {"r²SCAN+rVV10": 1.8, "r²SCAN": 1.77, "PBEsol": 1.32, "LDA": 1.59, "HSE06": 2.61}, "last_filled_and_first_empty_levels'_shifts_from_the_wurtzite_phase_eV": {"HSE06": [0.58, -0.05]}}, "rock salt": {"search": "PET-MAD relaxed 51 starts, of which 51 kept this phase, and r²SCAN+rVV10 refined 2.", "r²SCAN+rVV10": {"a_A": 4.253, "volume_per_cation_site_A3": 19.23, "by_element": {"Ga": {"coordination": 5.9, "bond_A": 2.113, "bader_charge_e": 1.74}, "Gd": {"coordination": 6.0, "bond_A": 2.299, "bader_charge_e": 1.95}, "N": {"coordination": 5.9, "bond_A": 2.118, "bader_charge_e": -1.75}}}, "r²SCAN": {"a_A": 4.262}, "PBEsol": {"a_A": 4.263}, "LDA": {"a_A": 4.224}, "gap_eV": {"r²SCAN+rVV10": 0.99, "r²SCAN": 0.96, "PBEsol": 0.53, "LDA": 0.45, "HSE06": 1.73}, "last_filled_and_first_empty_levels'_shifts_from_the_wurtzite_phase_eV": {"HSE06": [0.28, -1.23]}}, "zinc blende": {"search": "PET-MAD relaxed 51 starts, of which 51 kept this phase, and r²SCAN+rVV10 refined 2.", "r²SCAN+rVV10": {"a_A": 4.523, "volume_per_cation_site_A3": 23.14, "by_element": {"Ga": {"coordination": 4.0, "bond_A": 1.949, "bader_charge_e": 1.65}, "Gd": {"coordination": 4.0, "bond_A": 2.214, "bader_charge_e": 1.89}, "N": {"coordination": 3.9, "bond_A": 1.953, "bader_charge_e": -1.66}}}, "r²SCAN": {"a_A": 4.533}, "PBEsol": {"a_A": 4.531}, "LDA": {"a_A": 4.489}, "gap_eV": {"r²SCAN+rVV10": 2.2, "r²SCAN": 2.2, "PBEsol": 1.74, "LDA": 1.97, "HSE06": 3.07}, "last_filled_and_first_empty_levels'_shifts_from_the_wurtzite_phase_eV": {"HSE06": [0.0, -0.17]}}}, "r²SCAN+rVV10_structure_of_the_wurtzite_phase": {"cell_A": [[9.612, 0.0, 0.0], [0.0, 11.099, 0.0], [0.0, 0.0, 10.407]], "fractional_positions": {"Ga": "0.9997 0.0015 0.9999; 0.1650 0.2521 0.9995; 0.0027 0.1675 0.2505; 0.1656 0.4192 0.2500; 0.9972 0.9989 0.4999; 0.1649 0.2574 0.4999; 0.0007 0.1667 0.7491; 0.1664 0.4177 0.7499; 0.9995 0.4999 0.0000; 0.1663 0.7477 0.0004; 0.0025 0.6672 0.2500; 0.1612 0.9133 0.2451; 0.9969 0.4993 0.5000; 0.1618 0.7452 0.4994; 0.0008 0.6656 0.7503; 0.1652 0.9153 0.7559; 0.3324 0.0010 0.0022; 0.5008 0.2502 0.0000; 0.3304 0.1735 0.2460; 0.4991 0.4114 0.2495; 0.5018 0.2561 0.4994; 0.3326 0.1686 0.7555; 0.4984 0.4159 0.7505; 0.3332 0.4998 0.0002; 0.4949 0.7510 0.9950; 0.3291 0.6676 0.2500; 0.5002 0.9185 0.2440; 0.3337 0.5007 0.4990; 0.5034 0.7457 0.5066; 0.3317 0.6658 0.7492; 0.5011 0.9176 0.7561; 0.6683 0.0012 0.9999; 0.8342 0.2486 0.0000; 0.6666 0.1660 0.2495; 0.8348 0.4099 0.2492; 0.6708 0.9980 0.4988; 0.8336 0.2476 0.4998; 0.6664 0.1667 0.7492; 0.8350 0.4144 0.7509; 0.6672 0.4943 0.9959; 0.8384 0.7532 0.9959; 0.8385 0.9219 0.2497; 0.6699 0.4967 0.5074; 0.8355 0.7512 0.5064; 0.6676 0.6660 0.7522; 0.8337 0.9186 0.7500", "Gd": "0.3343 0.0008 0.4941; 0.6663 0.6670 0.2481", "N": "0.0019 0.0047 0.1866; 0.1639 0.2545 0.1866; 0.0020 0.1664 0.4392; 0.1642 0.4220 0.4379; 0.0015 0.0000 0.6886; 0.1670 0.2510 0.6887; 0.0007 0.1670 0.9369; 0.1663 0.4178 0.9380; 0.9977 0.5004 0.1885; 0.1659 0.7472 0.1870; 0.9956 0.6634 0.4386; 0.1460 0.9044 0.4298; 0.9993 0.4995 0.6881; 0.1662 0.7500 0.6880; 0.0010 0.6652 0.9369; 0.1655 0.9152 0.9436; 0.3297 0.0037 0.1948; 0.5001 0.2470 0.1868; 0.3327 0.1913 0.4303; 0.5031 0.4213 0.4384; 0.3325 0.0003 0.7086; 0.4993 0.2495 0.6883; 0.3323 0.1684 0.9429; 0.4976 0.4157 0.9372; 0.3344 0.5000 0.1892; 0.4777 0.7595 0.1776; 0.3340 0.6676 0.4395; 0.5225 0.9024 0.4285; 0.3333 0.4997 0.6871; 0.4992 0.7509 0.6945; 0.3310 0.6649 0.9358; 0.5010 0.9189 0.9422; 0.6689 0.0004 0.1871; 0.8354 0.2451 0.1883; 0.6651 0.1659 0.4385; 0.8330 0.4133 0.4385; 0.6660 0.0000 0.6878; 0.8336 0.2486 0.6877; 0.6668 0.1673 0.9374; 0.8358 0.4143 0.9375; 0.6673 0.4777 0.1801; 0.8541 0.7626 0.1803; 0.6709 0.6627 0.4625; 0.8343 0.9163 0.4386; 0.6673 0.4974 0.6949; 0.8350 0.7512 0.6940; 0.6673 0.6662 0.9441; 0.8338 0.9195 0.9365"}}, "run_times": ["one phase's search with PET-MAD, and its r²SCAN+rVV10 relaxations in our DFT code, 3 runs (96 atoms): 129 to 209 s each on 4 vCPUs (AMD EPYC).", "one phase's search with PET-MAD, and its r²SCAN+rVV10 relaxations in our DFT code, 3 runs (96 atoms): 102 to 146 s each on 8 vCPUs (AMD EPYC).", "one route's r²SCAN+rVV10 relaxations and elastic bands in our DFT code, with starts and steps from PET-MAD (96 atoms): 950 s on 4 vCPUs (AMD EPYC).", "r²SCAN+rVV10 single points in our DFT code, with a search for lower electronic states and Bader charges (96 atoms): 293 s on 16 vCPUs (AMD EPYC).", "the phases, bands and saddle relaxed again in r²SCAN, in our DFT code, with steps from PET-MAD (96 atoms): 479 s on 8 vCPUs (AMD EPYC).", "r²SCAN single points in our DFT code, with a search for lower electronic states (96 atoms): 138 s on 16 vCPUs (AMD EPYC).", "the phases, bands and saddle relaxed again in PBEsol, in our DFT code, with steps from PET-MAD (96 atoms): 294 s on 8 vCPUs (AMD EPYC).", "PBEsol single points in our DFT code, with a search for lower electronic states (96 atoms): 168 s on 16 vCPUs (AMD EPYC).", "the phases, bands and saddle relaxed again in LDA, in our DFT code, with steps from PET-MAD (96 atoms): 335 s on 8 vCPUs (AMD EPYC).", "LDA single points in our DFT code, with a search for lower electronic states (96 atoms): 122 s on 16 vCPUs (AMD EPYC).", "HSE06 single points in our DFT code, with a search for lower electronic states (96 atoms): 65 s on one H200."]}